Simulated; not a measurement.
{"material": "amorphous SiO₂/largely crystalline HfO₂ with an oxide layer of 50% Ac and 50% Hg", "family": "dipole layers between amorphous silica and largely crystalline hafnia", "design": {"dopant": "Hg", "codopant": "Ac", "share": 50}, "added_cations_1e14_per_cm2": {"Ac": 3.63, "Hg": 3.63}, "method": "Learned potentials made this structure. NEP89 quenched the two films, and PET-MAD relaxed them, and then, with every mass set to 25 u, melted the middle of the stack at 5000 K, held it at 3200 K for 4.5 ps, cooled it to 1400 K in 9 ps and then to 100 K, and relaxed it. r²SCAN at 500 eV (PAW, Γ point, dipole correction) then relaxed it for up to 12 steps, towards 0.12 eV/Å. Atoms tagged 0 stayed where the potentials put them, and those tagged 2 moved as one body. The undoped stacks' and crystalline oxides' values were calculated beforehand in the DFT code, with the same PAW files. A threshold shift is the vacuum step of a blank, which is the same stack with a layer of HfO₂, less this stack's.", "check_against_measurements": "This method missed its check: for six elements, differences between mean shifts were 0.32 V off, where 0.25 was allowed and predicting no change gives 0.44. That supports a large change's direction, and not its size. The other quantities are unchecked. No measured shift was compared for Ac. No measured shift was compared for Hg.", "limits": "There is no silicon channel, gate metal or fixed charge, and the layer was put at the interface by hand. The potentials have no explicit long-range electrostatics. PET-MAD's energies favour large dipoles more than r²SCAN's do, so it probably exaggerates differences between layers. The slab's free faces can set its gap. The melt's height is fixed by an assumed volume for each oxide, which the added thickness mostly repeats.", "note": "This is one small glass. Its step scatters from glass to glass by 0.6 to 1.2 V, depending on the layer, so only the mean of many is a prediction. A state's shares are as the DFT code divides it among the atoms, and another division would give other shares.", "zero_of_the_shifts": "The blank only adds HfO₂ to HfO₂, which should shift nothing, yet its vacuum step lies 0.26 ± 0.05 V from that of the stack with no layer, for an unknown cause. So the zero of these shifts is unsure by about that much, and those from the blank were mostly more negative than the measured ones.", "r2SCAN": {"vacuum_step_hafnia_less_silica_eV": -1.037, "slab_gap_eV": 2.21, "highest_filled_state_shares": {"O": 0.93, "Si": 0.0, "Hf": 0.03, "Ac": 0.01, "Hg": 0.02}, "lowest_empty_state_shares": {"O": 0.53, "Si": 0.02, "Hf": 0.01, "Ac": 0.03, "Hg": 0.42}, "threshold_shift_V": -0.89, "largest_force_left_eV_per_angstrom": 0.061, "dopants": {"Ac": {"effective_coordination_number": 5.98, "oxygen_bond_angstrom": 2.559, "share_of_its_oxygens_on_Si": 0.62, "share_of_its_oxygens_on_Hf": 0.33}, "Hg": {"effective_coordination_number": 2.83, "oxygen_bond_angstrom": 2.113, "share_of_its_oxygens_on_Si": 0.18, "share_of_its_oxygens_on_Hf": 0.64}}, "Si_O_Si_bridges": 42, "oxygens_on_one_Si": 13, "O_O_bonds": 0}, "structure_from_the_learned_potentials": {"cell_angstrom": [10.5, 10.5, 29.0], "elements": "O O O O Si O O Si Si Si O O Si O O O O Si Si O O O O O Si Si O Si O O O O O Si Si Si O Si Si Si Si O O O O O O Si O O O O O O O O O O Si Si Si O O Si O O Si O O O Si O O O O O Hf O O Hf O O O O Hf O O O O O O O Hf O Hf O Hf O O Hf O O Hf Hf Hf Hf O Hf Hf O O Hf O O Hf O O O O O O Hf Hf O Hf O O O O O Hf Hf Hf O O Hf O Hf O O Hf O O O O Ac Hg O O O Ac O O Hg Ac O Ac Hg O Hg O O", "tags": "101101000001100010010001011001010111111110001101100101011110111010010001211112222122122111112211122211121112211212122121211121121212222212211222111111111111111111", "positions_angstrom": [[1.895, 7.878, 9.538], [8.428, 9.501, 7.166], [1.147, 2.695, 9.411], [8.781, 4.172, 20.329], [6.46, 1.243, 5.69], [3.173, 7.962, 13.209], [7.334, 5.438, 5.407], [0.918, 10.482, 6.204], [5.293, 10.36, 7.934], [8.407, 6.592, 5.865], [3.147, 2.494, 5.773], [4.849, 4.677, 16.572], [6.833, 8.294, 11.026], [2.041, 4.934, 5.743], [6.105, 4.55, 7.656], [6.341, 0.931, 7.282], [5.357, 0.161, 9.549], [0.314, 2.493, 8.017], [7.405, 8.448, 7.862], [2.1, 10.383, 9.721], [0.814, 1.424, 6.926], [8.409, 8.034, 5.035], [5.873, 8.886, 7.473], [4.822, 5.18, 9.912], [0.693, 5.272, 6.611], [5.792, 1.598, 10.27], [7.405, 1.88, 10.363], [3.574, 0.929, 5.818], [9.287, 2.164, 8.41], [5.114, 2.698, 9.336], [3.861, 0.274, 7.294], [5.124, 1.656, 11.735], [2.281, 0.068, 5.306], [1.181, 9.329, 9.007], [3.655, 5.836, 16.41], [4.406, 3.099, 16.161], [5.517, 7.232, 14.324], [1.024, 6.498, 9.441], [8.983, 2.141, 10.024], [9.813, 8.398, 10.876], [0.086, 0.397, 12.14], [7.872, 6.982, 7.357], [10.147, 10.115, 5.255], [5.003, 0.852, 5.02], [6.225, 9.467, 11.982], [10.11, 9.215, 9.505], [0.218, 3.897, 7.276], [4.063, 6.762, 13.71], [1.197, 3.495, 12.119], [9.927, 5.966, 5.84], [1.153, 6.205, 7.838], [6.777, 6.482, 11.391], [7.592, 0.254, 5.029], [2.419, 5.491, 17.414], [3.555, 4.084, 7.784], [9.54, 3.604, 10.608], [5.057, 7.782, 10.59], [0.214, 9.25, 11.975], [0.728, 3.742, 10.622], [6.264, 4.364, 6.025], [5.144, 6.241, 11.048], [9.839, 1.031, 10.824], [8.407, 8.307, 11.663], [4.898, 4.13, 8.697], [3.101, 9.476, 18.549], [6.743, 2.852, 5.575], [3.355, 4.049, 6.158], [1.456, 5.131, 10.167], [0.94, 9.397, 7.408], [4.732, 4.597, 5.469], [8.635, 9.6, 5.557], [7.348, 8.484, 9.476], [4.606, 9.513, 22.165], [0.977, 4.633, 19.485], [3.869, 0.407, 13.766], [8.912, 1.095, 20.359], [1.23, 3.777, 17.565], [7.374, 0.766, 23.924], [2.077, 9.511, 21.959], [0.834, 2.513, 23.547], [7.374, 7.769, 23.936], [4.508, 6.059, 18.951], [7.374, 4.262, 23.931], [4.931, 4.267, 23.973], [6.692, 0.717, 17.299], [4.931, 7.761, 23.976], [4.61, 2.515, 22.16], [0.447, 10.488, 18.832], [8.139, 0.964, 15.86], [5.258, 2.711, 14.834], [5.926, 3.766, 19.85], [3.316, 5.753, 14.786], [6.079, 2.514, 23.553], [9.853, 9.512, 22.168], [7.593, 8.212, 18.751], [9.494, 0.794, 13.33], [7.567, 2.446, 19.864], [4.932, 0.765, 23.976], [7.326, 6.022, 21.976], [6.078, 9.513, 23.557], [4.402, 5.745, 12.406], [5.846, 10.187, 15.642], [9.889, 0.509, 17.046], [0.829, 6.014, 23.549], [4.244, 2.478, 19.492], [1.601, 9.146, 19.729], [3.61, 0.738, 20.373], [3.491, 7.763, 22.444], [6.074, 6.014, 23.557], [3.462, 4.215, 20.401], [7.334, 7.424, 16.801], [8.738, 7.765, 22.458], [0.975, 7.269, 19.389], [7.324, 9.515, 21.972], [9.762, 5.804, 19.512], [4.608, 6.015, 22.157], [10.187, 4.267, 23.978], [8.765, 4.647, 14.379], [2.128, 7.766, 23.923], [7.556, 5.998, 18.874], [9.854, 6.017, 22.164], [5.995, 5.8, 20.123], [4.707, 9.516, 19.698], [9.863, 5.162, 17.605], [3.494, 4.264, 22.441], [8.274, 10.016, 18.002], [6.0, 1.021, 19.453], [2.081, 2.516, 21.959], [8.967, 7.672, 20.149], [2.128, 4.26, 23.916], [5.711, 8.25, 16.082], [3.496, 0.764, 22.442], [8.742, 4.265, 22.456], [10.188, 0.765, 23.976], [9.857, 2.517, 22.164], [0.833, 9.511, 23.548], [6.1, 7.948, 20.078], [8.745, 0.764, 22.453], [2.128, 0.761, 23.912], [7.634, 2.555, 17.871], [2.636, 5.965, 19.647], [2.078, 6.02, 21.963], [10.185, 7.762, 23.98], [7.33, 2.519, 21.97], [1.578, 0.873, 12.484], [3.169, 2.704, 13.182], [7.901, 5.607, 12.842], [4.08, 7.358, 16.662], [10.456, 2.413, 16.938], [2.794, 3.136, 15.873], [3.463, 9.637, 11.541], [2.384, 2.557, 18.617], [0.605, 10.017, 15.942], [2.321, 10.332, 14.963], [7.711, 4.722, 16.746], [5.819, 9.337, 17.99], [6.591, 0.661, 13.671], [9.422, 2.777, 13.796], [3.352, 7.882, 20.414], [0.618, 1.937, 20.106], [10.206, 6.871, 10.392], [4.864, 2.165, 17.429]]}, "structure_after_r2SCAN": {"cell_angstrom": [10.5, 10.5, 29.0], "elements": "O O O O Si O O Si Si Si O O Si O O O O Si Si O O O O O Si Si O Si O O O O O Si Si Si O Si Si Si Si O O O O O O Si O O O O O O O O O O Si Si Si O O Si O O Si O O O Si O O O O O Hf O O Hf O O O O Hf O O O O O O O Hf O Hf O Hf O O Hf O O Hf Hf Hf Hf O Hf Hf O O Hf O O Hf O O O O O O Hf Hf O Hf O O O O O Hf Hf Hf O O Hf O Hf O O Hf O O O O Ac Hg O O O Ac O O Hg Ac O Ac Hg O Hg O O", "tags": "101101000001100010010001011001010111111110001101100101011110111010010001211112222122122111112211122211121112211212122121211121121212222212211222111111111111111111", "positions_angstrom": [[1.939, 7.832, 9.532], [8.428, 9.501, 7.166], [1.185, 2.665, 9.381], [9.222, 3.715, 20.233], [6.46, 1.243, 5.69], [3.37, 7.753, 13.243], [7.334, 5.438, 5.407], [0.918, 10.482, 6.204], [5.293, 10.36, 7.934], [8.407, 6.592, 5.865], [3.147, 2.494, 5.773], [5.245, 4.352, 16.476], [6.883, 8.212, 10.998], [2.041, 4.934, 5.743], [6.105, 4.55, 7.656], [6.341, 0.931, 7.282], [5.384, 0.156, 9.54], [0.314, 2.493, 8.017], [7.405, 8.448, 7.862], [2.126, 10.345, 9.714], [0.814, 1.424, 6.926], [8.409, 8.034, 5.035], [5.873, 8.886, 7.473], [4.77, 5.202, 9.856], [0.693, 5.272, 6.611], [5.847, 1.575, 10.274], [7.472, 1.81, 10.393], [3.574, 0.929, 5.818], [9.287, 2.164, 8.41], [5.197, 2.716, 9.356], [3.861, 0.274, 7.294], [5.201, 1.601, 11.738], [2.281, 0.068, 5.306], [1.215, 9.284, 9.004], [4.032, 5.49, 16.37], [4.814, 2.77, 16.103], [5.767, 6.964, 14.235], [1.074, 6.45, 9.448], [9.042, 2.082, 10.033], [9.861, 8.318, 10.867], [0.236, 0.312, 12.069], [7.872, 6.982, 7.357], [10.147, 10.115, 5.255], [5.003, 0.852, 5.02], [6.281, 9.38, 11.942], [10.142, 9.124, 9.489], [0.218, 3.897, 7.276], [4.271, 6.54, 13.699], [1.31, 3.397, 12.107], [9.927, 5.966, 5.84], [1.153, 6.205, 7.838], [6.884, 6.364, 11.282], [7.592, 0.254, 5.029], [2.832, 5.073, 17.383], [3.555, 4.084, 7.784], [9.613, 3.533, 10.643], [5.141, 7.695, 10.594], [0.291, 9.164, 11.938], [0.808, 3.682, 10.627], [6.264, 4.364, 6.025], [5.236, 6.153, 11.028], [9.939, 0.956, 10.774], [8.456, 8.213, 11.65], [4.898, 4.13, 8.697], [3.511, 8.995, 18.457], [6.743, 2.852, 5.575], [3.355, 4.049, 6.158], [1.518, 5.079, 10.16], [0.94, 9.397, 7.408], [4.732, 4.597, 5.469], [8.635, 9.6, 5.557], [7.393, 8.476, 9.465], [5.08, 9.022, 22.055], [1.402, 4.155, 19.412], [4.052, 0.228, 13.769], [9.404, 0.653, 20.24], [1.662, 3.312, 17.472], [7.849, 0.276, 23.814], [2.551, 9.02, 21.848], [1.309, 2.023, 23.437], [7.849, 7.278, 23.826], [4.957, 5.568, 18.89], [7.849, 3.771, 23.821], [5.406, 3.776, 23.863], [7.097, 0.305, 17.229], [5.406, 7.27, 23.866], [5.084, 2.025, 22.05], [0.87, 9.954, 18.665], [8.504, 0.545, 15.8], [5.649, 2.446, 14.761], [6.38, 3.31, 19.799], [3.597, 5.463, 14.765], [6.554, 2.023, 23.443], [10.328, 9.022, 22.058], [8.021, 7.765, 18.641], [9.68, 0.74, 13.273], [8.029, 2.007, 19.747], [5.407, 0.275, 23.866], [7.8, 5.531, 21.865], [6.553, 9.022, 23.446], [4.562, 5.555, 12.37], [6.164, 9.846, 15.597], [10.255, 0.057, 16.91], [1.304, 5.523, 23.439], [4.69, 2.015, 19.412], [1.999, 8.658, 19.616], [4.082, 0.252, 20.269], [3.966, 7.273, 22.334], [6.548, 5.524, 23.446], [3.9, 3.724, 20.299], [7.696, 7.017, 16.672], [9.213, 7.274, 22.348], [1.408, 6.778, 19.293], [7.799, 9.024, 21.861], [10.206, 5.334, 19.386], [5.083, 5.525, 22.046], [10.661, 3.777, 23.868], [9.055, 4.588, 14.164], [2.602, 7.276, 23.812], [8.016, 5.55, 18.737], [10.329, 5.526, 22.053], [6.473, 5.331, 20.027], [5.111, 9.013, 19.599], [10.324, 4.674, 17.489], [3.969, 3.774, 22.331], [8.677, 9.58, 17.921], [6.454, 0.611, 19.35], [2.556, 2.025, 21.848], [9.4, 7.206, 20.043], [2.602, 3.77, 23.806], [6.073, 7.905, 16.009], [3.971, 0.273, 22.332], [9.217, 3.775, 22.346], [10.662, 0.274, 23.866], [10.332, 2.027, 22.054], [1.308, 9.02, 23.438], [6.545, 7.47, 19.974], [9.219, 0.274, 22.343], [2.602, 0.271, 23.802], [8.074, 2.152, 17.768], [3.072, 5.477, 19.56], [2.553, 5.529, 21.853], [10.66, 7.271, 23.87], [7.804, 2.029, 21.86], [1.732, 0.751, 12.425], [3.322, 2.543, 13.218], [8.083, 5.516, 12.683], [4.469, 7.0, 16.644], [10.944, 1.924, 16.804], [3.192, 2.809, 15.85], [3.554, 9.537, 11.55], [2.805, 2.073, 18.544], [0.823, 9.469, 15.755], [2.54, 9.988, 14.89], [8.127, 4.352, 16.594], [6.246, 8.903, 17.925], [6.813, 0.498, 13.637], [9.654, 2.725, 13.602], [3.795, 7.4, 20.307], [1.072, 1.424, 19.953], [10.255, 6.791, 10.4], [5.288, 1.824, 17.348]]}, "run_times": ["melt and quench of 2 cells with the learned potential PET-MAD, 64 runs (162 atoms): 2,187 to 12,971 s each on 4 vCPUs (AMD EPYC, Intel Xeon).", "r²SCAN relaxation, 117 runs (162 atoms): 395 to 4,771 s each on 16 vCPUs (AMD EPYC, Intel Xeon).", "HSE06 single point (162 atoms): 1,364 s on 16 vCPUs (AMD EPYC)."]}